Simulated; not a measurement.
{"film": "amorphous Ga–Zn oxide (Ga:Zn = 1:5)", "defect": "one H in an oxygen vacancy", "method": "Plane-wave PAW DFT in VASP 6.6.1, with the potentials In_d, Ga_d_GW, Zn, O and H, at 450 eV, in a periodic amorphous cell of about 72 metal atoms, made self-consistent at the one k-point (¼, ¼, ¼). Each run begins with a rough one in PBEsol, which in a charged cell gives a BRMIX warning, as it starts from neutral atoms. Every run is a single point at a structure that r²SCAN relaxed in our DFT code, in a cell that a learned potential had quenched. A defect's structure is a minimum from a search about one site. It needn't be the lowest there, nor its charge the stable one. The cell has one defect for about 100 O, and a uniform background cancels any charge. Its O are matched to the perfect film's by the least movement, which also names any vacant site, and a distance from the defect is from the nearest of that site and its H. r²SCAN and LAK are meta-GGAs, and HSE06 is a screened hybrid. A hyperfine coupling, as ESR or ENDOR sees it, is between the cell's one unpaired electron and a nucleus, with the atoms at rest, scalar relativity and no spin–orbit coupling. It has an isotropic (Fermi contact) part and a dipolar one, and its principal values include both. The core's polarisation is included for O, and left out for the metals. The nuclear g-factors are 5.586 for ¹H, −0.758 for ¹⁷O, 1.231 for ¹¹⁵In, 1.344 for ⁶⁹Ga and 0.350 for ⁶⁷Zn, from PySCF's table. An atom's spin is that within its own sphere, so the atoms' spins add up to less than one, and H's small sphere holds only about 37% of a neutral H atom's. The spread is the share of the atoms over which the spin lies, by the participation ratio of their spins' sizes. The pattern's standard deviation is that in field of all the ESR lines together, resolved splittings included, from the couplings of all the cell's In, Ga and H, taken as those isotopes, over all directions, at a g of 2 and in a much greater field. It isn't one line's width, and where one nucleus gives most of it, ESR may see separate lines. In, Ga and Zn count as bonded to O within 2.65, 2.35 and 2.5 Å, and to H within 2.45, 2.2 and 2.25, and H to O within 1.3.", "film's_making": "The film is modelled by 7 cubic, periodic and stoichiometric cells of 150 atoms, with no surface and no hydrogen of their own. A learned potential cooled each from a melt, at 30 K/ps from 1,900 to 700 K, at no pressure. Most compositions were cooled more slowly, but those like this one then tend to crystallise. 1 more of this film's cells was dropped for beginning to crystallise. r²SCAN relaxed the cells to zero pressure, though a cube keeps a shear stress of about 1 GPa, and aged them: it put a vacancy (neutral, and +2) or a proton at each O, or a hydride beside each metal atom, relaxed, undid that and relaxed again, and kept any form that was over 0.04 eV lower with no O–O or metal–metal bond. A wider search can still find lower ones. A sputtered or ALD film isn't made so, and its structure may differ.", "known_errors": "Such a form is almost never the stable one, and many sites have none. Of about 2,100, 99% lay over the mean of the two neighbouring charges in HSE06, and a neutral H atom by 1.7 to 3.2 eV. In eight small radicals in r²SCAN, each element's largest principal values were on average within 3% of those of PySCF with all electrons. In another, whose spin lies in a p orbital of O, r²SCAN's isotropic part there was 50% too large, and HSE06's 4%. At a Zn with spin in its d shell, the core's term that is left out can exceed the isotropic coupling. In six defects' cells in r²SCAN, four k-points moved the largest isotropic coupling by at most 3%, though in three the gap closed, so a larger cell, which wasn't tried, might not hold the electron so. LAK's and HSE06's values are at r²SCAN's structure, and would differ at their own. No second code has repeated a film.", "lab_check": "Against the largest principal values at ten nuclei, of interstitial Zn in ZnSe, H in CaF₂, muonium in MgO and the radicals ZnH, GaO and InO, HSE06's median miss was 5%, with eight within 30%, which passes our bars of 15% and three quarters. r²SCAN's was 5%, and LAK's 6%. But the only Ga and In among them, in GaO and InO, were 46 and 68% too small in HSE06, 30 and 44% in r²SCAN, and 10 and 12% in LAK. We found no measured coupling of a vacancy, or in a film.", "series": "Hyperfine couplings: single H atoms in oxygen vacancies in amorphous Ga–Zn oxide (Ga:Zn = 1:5)", "cell": {"name": "cell 4, site 96, from a later search", "atoms_with_no_defect": "Ga12 Zn60 O78", "side_Å": 12.46, "film's_density_g/cm³": 5.27}, "charge": "0", "hydrogen_is": "H on metal", "metals_about_the_vacant_site_in_the_perfect_film": "Ga2Zn", "about_this_form": ["In r²SCAN this form's highest filled level lies over the conduction edge or within 0.3 eV of it, so in a larger cell the band may take its electrons."], "electrons": "one more than O²⁻, OH⁻, H⁻ and H₂ need", "spin's_spread": {"r²SCAN": 0.055, "LAK": 0.052, "HSE06": 0.044}, "atom_with_the_most_spin_in_its_sphere": {"r²SCAN": "Zn 43", "LAK": "Zn 43", "HSE06": "Zn 43"}, "nuclei,_which_are_any_H_and_the_atoms_with_the_most_spin_or_contact_density": [{"nucleus": "¹H of atom 149", "neighbours_(and_how_many_O_each_metal_has)": "Ga at 1.64 Å (3 O), Ga at 1.73 Å (3 O); nearest O at 2.31 and 2.55 Å", "spin_in_s,_p_and_d": {"r²SCAN": "0.002 0.000 0.000", "LAK": "0.001 0.000 0.000", "HSE06": "0.001 0.000 0.000"}, "isotropic_coupling_MHz": {"r²SCAN": 6.8, "LAK": 5.5, "HSE06": 4.3}, "principal_values_MHz": {"r²SCAN": [5.7, 5.9, 8.7], "LAK": [4.4, 4.6, 7.4], "HSE06": [3.2, 3.5, 6.3]}}, {"nucleus": "⁶⁷Zn of atom 43", "neighbours": "O at 1.97, 1.99 and 2.03 Å; nearest metal Zn at 2.54 Å", "from_the_defect_Å": 4.5, "in_the_perfect_film": "O at 1.94, 1.96, 2.00 and 2.06 Å; nearest metal Zn at 2.81 Å", "moved_from_there_Å": 0.32, "spin_in_s,_p_and_d": {"r²SCAN": "0.083 0.056 0.008", "LAK": "0.089 0.062 0.004", "HSE06": "0.095 0.061 0.008"}, "isotropic_coupling_MHz": {"r²SCAN": 380, "LAK": 390, "HSE06": 422}, "principal_values_MHz": {"r²SCAN": [368, 373, 399], "LAK": [377, 382, 410], "HSE06": [409, 414, 443]}}, {"nucleus": "⁶⁷Zn of atom 16", "neighbours": "O at 1.94, 1.96 and 2.02 Å; nearest metal Zn at 2.54 Å", "from_the_defect_Å": 2.83, "in_the_perfect_film": "O at 1.96, 1.96, 2.02 and 2.06 Å; nearest metal Zn at 3.00 Å", "moved_from_there_Å": 0.82, "spin_in_s,_p_and_d": {"r²SCAN": "0.042 0.050 0.020", "LAK": "0.046 0.055 0.016", "HSE06": "0.050 0.055 0.017"}, "isotropic_coupling_MHz": {"r²SCAN": 186, "LAK": 193, "HSE06": 214}, "principal_values_MHz": {"r²SCAN": [172, 179, 207], "LAK": [178, 184, 216], "HSE06": [200, 205, 236]}}, {"nucleus": "¹⁷O of atom 96", "neighbours_(and_how_many_O_each_metal_has)": "Zn at 1.90 Å (4 O), Zn at 1.96 Å (3 O), Zn at 2.01 Å (4 O)", "from_the_defect_Å": 1.62, "in_the_perfect_film": "Zn at 1.94 Å (4 O), Zn at 2.01 Å (4 O), Zn at 2.02 Å (4 O), Zn at 2.03 Å (4 O)", "moved_from_there_Å": 1.49, "spin_in_s,_p_and_d": {"r²SCAN": "0.005 0.081 0.000", "LAK": "0.005 0.077 0.000", "HSE06": "0.005 0.073 0.000"}, "isotropic_coupling_MHz": {"r²SCAN": -41.9, "LAK": -44.6, "HSE06": -42.0}, "principal_values_MHz": {"r²SCAN": [-26.4, -26.8, -72.4], "LAK": [-30.7, -31.4, -71.7], "HSE06": [-27.4, -27.9, -70.8]}}, {"nucleus": "¹⁷O of atom 132", "neighbours_(and_how_many_O_each_metal_has)": "Zn at 1.92 Å (4 O), Zn at 1.93 Å (4 O), Zn at 2.00 Å (4 O), Zn at 2.03 Å (3 O)", "from_the_defect_Å": 6.33, "in_the_perfect_film": "Zn at 1.94 Å (4 O), Zn at 1.97 Å (4 O), Zn at 2.02 Å (4 O), Zn at 2.06 Å (4 O)", "moved_from_there_Å": 0.23, "spin_in_s,_p_and_d": {"r²SCAN": "0.008 0.039 0.000", "LAK": "0.008 0.045 0.000", "HSE06": "0.008 0.038 0.000"}, "isotropic_coupling_MHz": {"r²SCAN": -72.8, "LAK": -72.0, "HSE06": -72.5}, "principal_values_MHz": {"r²SCAN": [-65.0, -65.3, -88.1], "LAK": [-63.9, -64.1, -88.0], "HSE06": [-64.4, -64.9, -88.3]}}, {"nucleus": "⁶⁷Zn of atom 70", "neighbours": "O at 1.94, 1.97, 2.04 and 2.05 Å; nearest metal Ga at 3.18 Å", "from_the_defect_Å": 5.08, "in_the_perfect_film": "O at 1.96, 1.97, 2.00 and 2.06 Å; nearest metal Zn at 3.11 Å", "moved_from_there_Å": 0.1, "spin_in_s,_p_and_d": {"r²SCAN": "0.002 0.001 0.001", "LAK": "0.002 0.001 0.001", "HSE06": "0.002 0.001 0.000"}, "isotropic_coupling_MHz": {"r²SCAN": 8.5, "LAK": 7.0, "HSE06": 7.2}, "principal_values_MHz": {"r²SCAN": [8.1, 8.3, 9.1], "LAK": [6.6, 6.8, 7.7], "HSE06": [6.8, 7.0, 7.7]}}, {"nucleus": "⁶⁷Zn of atom 23", "neighbours": "O at 1.92, 1.98, 2.02 and 2.06 Å; nearest metal Zn at 2.70 Å", "from_the_defect_Å": 7.05, "in_the_perfect_film": "O at 1.94, 1.98, 2.04 and 2.06 Å; nearest metal Zn at 2.79 Å", "moved_from_there_Å": 0.16, "spin_in_s,_p_and_d": {"r²SCAN": "0.002 0.000 0.000", "LAK": "0.002 0.000 0.000", "HSE06": "0.002 0.000 0.000"}, "isotropic_coupling_MHz": {"r²SCAN": 11.2, "LAK": 8.6, "HSE06": 8.3}, "principal_values_MHz": {"r²SCAN": [11.0, 11.1, 11.5], "LAK": [8.4, 8.6, 8.9], "HSE06": [8.1, 8.2, 8.5]}}], "ESR_pattern's_standard_deviation_mT": {"whole": {"r²SCAN": 0.7, "LAK": 0.5, "HSE06": 0.4}, "without_the_nucleus_that_adds_most": {"r²SCAN": 0.5, "LAK": 0.4, "HSE06": 0.3}}, "run_times": ["r²SCAN single point with spin, and hyperfine couplings, in VASP (150 atoms): 1,446 s on 16 vCPUs (AMD EPYC).", "LAK single point with spin, and hyperfine couplings, in VASP (150 atoms): 1,779 s on 16 vCPUs (AMD EPYC).", "HSE06 single point with spin, and hyperfine couplings, in VASP (150 atoms): 3,983 s on 32 vCPUs (AMD EPYC)."]}